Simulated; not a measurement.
{"formula": "Ba2ZrTiS6", "space_group": "R-3m", "property": "spin–orbit splittings at the band edges", "method": {"name": "r²SCAN with spin–orbit coupling", "program": "dft", "known_error": "In our tests on 11 semiconductors with no atom heavier than tellurium, r²SCAN's split-off energies were typically 5% under the measured ones (in Carrier and Wei, arXiv:cond-mat/0403409), while its gaps are usually too narrow, and its spin splittings have had only one test against measurement (Sakano et al., arXiv:1205.3005)."}, "notes": ["The bands, and so the gap, were made self-consistent with spin–orbit coupling, with no atom moved.", "The crystal has an inversion, which with time reversal keeps every level twofold, so no band's spins are split."], "caution": "The crystal's structure or ground state is in some doubt; see the notes after the results.", "structure": {"cell": {"a": 6.932, "c": 35.149}, "sites": [["Ba", "6c", 0, 0, 0.1271], ["Ba", "6c", 0, 0, 0.2918], ["Zr", "6c", 0, 0, 0.4128], ["Ti", "3a", 0, 0, 0], ["Ti", "3b", 0, 0, 0.5], ["S", "18h", 0.1618, 0.8382, 0.0397], ["S", "18h", 0.1646, 0.8354, 0.459]], "relaxed_in": "r²SCAN", "starting_structure": "a calculated one from the Alexandria database"}, "values": {"r²SCAN_gap_without_the_coupling_eV": 0.17, "r²SCAN_gap_with_the_coupling_eV": 0.16, "valence_top_at": "Γ", "conduction_bottom_at": "Γ", "valence_spin_splitting_meV": 0, "valence_spin_splitting_coefficient_α_eV_Å": 0, "conduction_spin_splitting_meV": 0, "conduction_spin_splitting_coefficient_α_eV_Å": 0}, "ground_state": {"method": "r²SCAN", "program": "dft", "energy_above_hull_meV_per_atom": 41, "magnetic_order": "none"}, "notes_on_the_results": {"notes": ["Without the coupling, neither edge is a threefold level that lies clear of the other bands, so no split-off energy is given.", "The remaining notes are on the crystal's structure and ground state.", "In r²SCAN, a gap as narrow as this crystal's is often half the real one, or less."]}, "run_times": {"this_property": ["r²SCAN+SOC single point with band energies (20 atoms, 32 k-points, with a search for the band edges over many further k-points): 20 s on 16 vCPUs (AMD EPYC)."]}}